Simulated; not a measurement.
{"formula": "Sr2Ag3In", "space_group": "Cm", "property": "relaxed structure and formation energy", "method": {"name": "r²SCAN", "program": "dft", "known_error": "On alloys and other crystals with few anions or none in our tests, it missed measured formation enthalpies by 0.05 eV per atom and volumes by 1.5% on average. Its competing phases and elements may have used any of our builds. Put on one zero, their energies agreed within 0.13 meV per atom in nine of ten, but about one magnetic run in fifty ended in another state."}, "notes": ["A learned potential took the relaxation's first steps, and DFT finished it. No distortion of lower symmetry was looked for, except any that an order of spins or orbitals brings, so the crystal may be unstable against one.", "The hull is built from a list of measured and predicted phases of these elements, in the same method. Most of those were relaxed by a learned potential and then loosely by DFT, which in a few left the potential's cell as it was.", "In our tests the cohesive energies of 22 transition metals missed by 0.4 eV per atom on average, and a compound carries its elements' errors in proportion.", "The states at the Fermi level are averaged over about 0.1 eV.", "A label such as Sr1 counts that element's sites, in the structure's order.", "The formation energy is relative to fcc Sr (ferromagnetic in r²SCAN, unlike the real metal; the moments lower that metal by about 8 meV per Sr atom), fcc Ag and tetragonal In.", "Our list of phases has no other structure of this formula, so none was compared."], "structure": {"cell": {"a": 11.145, "b": 4.909, "c": 7.876, "beta": 132.22}, "sites": [["Sr", "2a", 0, 0, 0], ["Sr", "2a", 0.1024, 0, 0.6024], ["Ag", "2a", 0.3858, 0, 0.1923], ["Ag", "2a", 0.3897, 0, 0.5801], ["Ag", "2a", 0.7098, 0, 0.0204], ["In", "2a", 0.7206, 0, 0.4049]], "relaxed_in": "r²SCAN", "before_relaxation": {"source": "a calculated one from the Alexandria database", "space_group": "Cm", "cell": {"a": 11.307, "b": 4.921, "c": 7.898, "beta": 131.77}, "sites": [["Sr", "2a", 0, 0, 0], ["Sr", "2a", 0.1014, 0, 0.6042], ["Ag", "2a", 0.3879, 0, 0.1941], ["Ag", "2a", 0.3898, 0, 0.5852], ["Ag", "2a", 0.7097, 0, 0.0179], ["In", "2a", 0.7194, 0, 0.4048]]}}, "values": {"formation_energy_eV_per_atom": -0.343, "energy_above_hull_meV_per_atom": 30, "cohesive_energy_eV_per_atom": 2.78, "band_gap_eV": 0.0, "states_at_fermi_level_per_eV_per_atom": 0.63, "unenhanced_sommerfeld_coefficient_mJ_per_K2_per_mol_of_atoms": 1.48, "density_g_per_cm3": 6.39, "volume_Å3_per_atom": 26.59, "magnetic_order": "none", "dimensions_of_bonding": 3, "is_polar": true, "nearest_neighbours_Å": {"Ag–In": 2.83, "Ag–Ag": 2.85, "Sr–Ag": 3.32}, "neighbours": {"Sr1": "9 Ag at 3.32 to 3.61 Å, 3 In (2 at 3.42 and 1 at 3.47 Å) and 4 Sr (1 at 3.99, 1 at 4.07 and 2 at 4.10 Å)", "Sr2": "9 Ag at 3.32 to 3.63 Å, 3 In (1 at 3.41 and 2 at 3.60 Å) and 4 Sr (1 at 3.99, 1 at 4.07 and 2 at 4.10 Å)", "Ag1": "3 Ag (2 at 2.85 and 1 at 3.02 Å), 1 In at 2.89 Å and 6 Sr (3 at 3.44, 1 at 3.47 and 2 at 3.54 Å)", "Ag2": "2 In at 2.83 Å, 2 Ag at 2.85 and 3.02 Å and 6 Sr (1 at 3.32, 2 at 3.33 and 3 at 3.61 Å)", "Ag3": "3 Ag at 2.85 Å, 1 In at 2.95 Å and 6 Sr at 3.32 to 3.63 Å", "In": "4 Ag (2 at 2.83, 1 at 2.89 and 1 at 2.95 Å) and 6 Sr at 3.41 to 3.60 Å"}, "lowest_mixture_of_other_formulas": [{"formula": "SrAg2", "space_group": "Imma", "share_of_atoms": 0.5, "formation_energy_eV_per_atom": -0.287, "structure_is_from": "the Materials Project"}, {"formula": "SrAgIn", "space_group": "Imm2", "share_of_atoms": 0.5, "formation_energy_eV_per_atom": -0.459, "structure_is_from": "OQMD"}], "energy_above_that_mixture_meV_per_atom": 30}, "notes_on_the_results": {"notes": ["The relaxed crystal is itself among the listed phases, one from Alexandria.", "No lower state came from starting with parallel spins."]}, "run_times": {"relaxation_and_ground_state": ["The learned potential PET-MAD, first guess at the structure, which DFT may not use (6 atoms): 20 s on 4 vCPUs (AMD EPYC).", "r²SCAN single point, 5 runs (6 atoms): from 7 s (240 k-points, light settings) to 40 s (560 k-points) on 4 vCPUs, summing to 2.1 min.", "r²SCAN relaxation (6 atoms, 256 k-points, 5 steps): 26 s on 4 vCPUs (Intel Xeon 6975P-C).", "r²SCAN single point with band energies (6 atoms, 288 k-points, bands at 368 k-points): 56 s on 4 vCPUs (Intel Xeon 6975P-C).", "Together these used 15 vCPU-minutes."]}}